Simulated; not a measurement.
{"formula": "Cs4CuAgAs2", "space_group": "C2/m", "property": "phonon spectrum", "method": {"name": "harmonic phonons by finite displacements in r²SCAN+rVV10", "program": "The DFT code for the forces and phonopy 4.13 for the interpolation, with our own scripts for the force constants and sums", "known_error": "In our tests of r²SCAN on insulators without moments, the highest optical frequency at Γ, without any longitudinal shift, was typically 1.3% from the measured one (91 crystals) and the entropy at 298 K 1.2% (62), with nine in ten within about 6 and 4%, but one soft polar mode was 30% too low."}, "notes": ["The force constants are from frozen waves at 6 distinct wavevectors, on a superlattice that is at least 12 Å across.", "The LO–TO splitting is from Born charges and ε∞ found by perturbation theory with r²SCAN.", "The optical frequencies at Γ are without the shift of the longitudinal modes.", "The sums over the modes are given whether or not the crystal survives to each temperature, and leave out anharmonicity and thermal expansion.", "An instability between the calculated wavevectors could be missed, as could a weak one to a uniform strain.", "The Debye temperature is that of a Debye spectrum with the same mean frequency, and can lie far from the usual one, which rests on the sound waves.", "A negative frequency is an imaginary one.", "Wavevectors q are in the reciprocal axes of the conventional cell. After ≡ comes the shortest equivalent one.", "The remaining notes are on the crystal's structure and ground state.", "The gap in r²SCAN+rVV10 is typically 20 to 30% too narrow, by our tests."], "caution": "Some of these results are doubtful; see the notes after them.", "values": {"has_imaginary_modes": false, "highest_frequency_cm-1": 273, "optical_frequencies_at_gamma_cm-1": [39, 48, 51, 54, 55, 57, 57, 59, 71, 71, 77, 79, 81, 85, 90, 93, 110, 157, 180, 210, 265], "highest_longitudinal_frequency_at_gamma_cm-1": 273, "frequencies_at_zone_boundary_cm-1": {"q = (1/2, 1/2, 1/2)": [24, 25, 39, 41, 42, 44, 51, 53, 53, 57, 60, 61, 73, 75, 76, 79, 85, 89, 101, 107, 169, 177, 212, 264], "q = (1, 0, 0) ≡ (0, 1, 0)": [24, 25, 29, 34, 38, 42, 50, 57, 61, 64, 65, 67, 74, 75, 81, 83, 88, 89, 93, 111, 158, 181, 210, 265], "q = (0, 0, 1/2)": [26, 29, 36, 36, 38, 43, 48, 50, 61, 63, 64, 66, 67, 76, 80, 82, 83, 89, 96, 105, 168, 176, 216, 266], "q = (1/2, 1/2, 0)": [30, 36, 39, 42, 43, 47, 49, 53, 54, 57, 64, 67, 68, 72, 76, 78, 87, 94, 98, 112, 157, 182, 212, 268], "q = (1, 0, 1/2) ≡ (0, 1, 1/2)": [33, 36, 38, 42, 45, 47, 52, 55, 57, 57, 61, 64, 68, 76, 80, 83, 84, 91, 95, 104, 166, 174, 214, 265]}, "dispersion_cm-1": {"(ζ, 0, 0)": {"ζ = 0": [0, 0, 0, 39, 51, 54, 55, 56, 57, 57, 59, 71, 75, 77, 81, 85, 86, 89, 96, 110, 157, 180, 213, 271], "ζ = 1/4": [6, 19, 27, 39, 46, 49, 50, 56, 57, 62, 64, 70, 72, 77, 80, 80, 89, 90, 95, 109, 157, 181, 213, 270], "ζ = 1/2*": [10, 33, 37, 40, 45, 48, 52, 52, 55, 57, 66, 70, 71, 77, 78, 79, 87, 93, 94, 110, 157, 182, 212, 269], "ζ = 3/4*": [21, 32, 34, 36, 37, 49, 49, 52, 57, 64, 65, 69, 73, 75, 80, 81, 88, 91, 93, 110, 157, 182, 211, 266], "ζ = 1": [24, 25, 29, 34, 38, 42, 50, 57, 61, 64, 65, 67, 74, 75, 81, 83, 88, 89, 93, 111, 158, 181, 210, 265]}, "(0, ζ, 0)": {"ζ = 0": [0, 0, 0, 39, 48, 51, 55, 55, 57, 57, 59, 71, 71, 77, 79, 85, 89, 92, 93, 121, 157, 180, 210, 265], "ζ = 1/4*": [-4, 7, 22, 42, 48, 50, 53, 55, 58, 58, 60, 67, 71, 76, 76, 82, 92, 92, 93, 121, 157, 181, 210, 265], "ζ = 1/2*": [8, 15, 38, 40, 45, 50, 53, 54, 59, 59, 62, 65, 70, 73, 76, 78, 92, 93, 94, 118, 157, 181, 210, 265], "ζ = 3/4*": [18, 23, 31, 39, 42, 43, 50, 57, 60, 63, 64, 68, 71, 73, 78, 79, 91, 92, 93, 114, 158, 181, 210, 265], "ζ = 1": [24, 25, 29, 34, 38, 42, 50, 57, 61, 64, 65, 67, 74, 75, 81, 83, 88, 89, 93, 111, 158, 181, 210, 265]}, "(0, 0, ζ)": {"ζ = 0": [0, 0, 0, 39, 48, 51, 54, 55, 57, 57, 69, 71, 73, 77, 79, 81, 85, 89, 93, 110, 157, 180, 218, 268], "ζ = 1/8*": [7, 13, 15, 38, 47, 47, 50, 54, 58, 61, 69, 71, 72, 76, 80, 80, 85, 90, 93, 109, 158, 180, 218, 268], "ζ = 1/4*": [15, 25, 30, 36, 43, 44, 44, 51, 61, 63, 66, 70, 71, 74, 80, 81, 86, 91, 93, 108, 161, 179, 217, 267], "ζ = 3/8*": [21, 32, 34, 38, 40, 40, 45, 49, 62, 63, 65, 68, 69, 75, 80, 82, 84, 90, 95, 106, 165, 177, 216, 267], "ζ = 1/2": [26, 29, 36, 36, 38, 43, 48, 50, 61, 63, 64, 66, 67, 76, 80, 82, 83, 89, 96, 105, 168, 176, 216, 266]}}, "density_of_states": {"bin_width_cm-1": 20, "percent_of_modes": [2, 14, 24, 25, 15, 4, 0, 1, 5, 2, 4, 0, 0, 4]}, "mean_frequency_cm-1": 86, "mean_frequency_by_element_cm-1": {"Cs": 57, "Cu": 120, "Ag": 87, "As": 127}, "debye_temperature_of_the_mean_frequency_K": 165, "widest_gap_cm-1": 43, "branch_groups": [{"branches": 20, "range_cm-1": [0, 121], "kinetic_energy_percent": {"Cs": 60, "As": 16, "Ag": 12, "Cu": 12}}, {"branches": 2, "range_cm-1": [157, 182], "kinetic_energy_percent": {"As": 99}}, {"branches": 1, "range_cm-1": [210, 221], "kinetic_energy_percent": {"Ag": 50, "As": 48}}, {"branches": 1, "range_cm-1": [264, 273], "kinetic_energy_percent": {"Cu": 66, "As": 33}}], "zero_point_energy_meV_per_atom": 16.0, "vibrational_free_energy_meV_per_atom": {"50 K": 13, "100 K": 3, "200 K": -34, "298 K": -82, "600 K": -274, "1000 K": -590}, "vibrational_entropy_J_per_K_mol_atoms": {"50 K": 13.2, "100 K": 26.5, "200 K": 42.3, "298 K": 52.0, "600 K": 69.2, "1000 K": 81.9}, "isochoric_heat_capacity_J_per_K_mol_atoms": {"50 K": 16.3, "100 K": 21.4, "200 K": 23.9, "298 K": 24.4, "600 K": 24.8, "1000 K": 24.9}, "isochoric_specific_heat_at_298_K_J_per_g_K": 0.229, "mean_on_site_force_constant_N_per_m": {"Cs": 29, "Cu": 78, "Ag": 71, "As": 90}, "rms_displacement_along_one_axis_at_298_K_Å": null, "rms_displacement_along_one_axis_at_0_K_Å": null, "rms_displacement_by_axis_at_298_K_Å": null}, "structure": {"cell": {"a": 7.855, "b": 11.091, "c": 6.358, "beta": 91.26}, "sites": [["Cs", "8j", 0.1497, 0.3306, 0.251], ["Cu", "2a", 0, 0, 0], ["Ag", "2c", 0, 0, 0.5], ["As", "4i", 0.2325, 0, 0.2322]], "relaxed_in": "r²SCAN+rVV10", "starting_structure": "a calculated one from the Open Quantum Materials Database"}, "ground_state": {"method": "r²SCAN+rVV10", "program": "dft", "energy_above_hull_meV_per_atom": 2, "magnetic_order": "none"}, "notes_on_the_results": {"notes": ["No mode is imaginary at the wavevectors that were calculated. Between them the interpolation dips to 6i cm⁻¹ in a few modes, which is probably its own error. Calculated directly at q = (1/4, 0, 0), where it gave 6i, the lowest mode is 6 cm⁻¹.", "The zone's boundary is listed only where a wave doubles the cell. The softest mode there has 40% of its kinetic energy on Cs, 37% on As and 23% on Cu. Cu moves furthest.", "The displacements are unsettled and may be far off, and the sums at 50 to 200 K are less sure than the rest, since they rest on the longest waves, which the interpolation makes too soft.", "The dispersion's lines are in the reciprocal axes of the conventional cell, and run from Γ up to the wave that doubles the primitive cell. A point with * is interpolated, which is least sure for the lowest branches, and can make a real mode imaginary. At ζ = 0 the longitudinal modes have their shift for that direction. Here the interpolation may well make the lowest modes too soft."]}, "run_times": {"this_property": ["r²SCAN+rVV10 single point, 2 runs (8 atoms): 32 s (96 k-points) and 35 s (120 k-points) on 4 vCPUs (Intel Xeon).", "r²SCAN+rVV10 single point, 75 runs: from 7 s (8 atoms, 96 k-points) to 3.7 min (64 atoms, 15 k-points) on 16 vCPUs, summing to 47 min.", "r²SCAN DFPT permittivity and Born charges with their ground state (8 atoms, 80 k-points, further k-points of its own for the field's response): 20 s on 16 vCPUs (AMD EPYC).", "phonopy, phonon spectrum and thermal properties from given force constants (8 atoms): 3 s on 4 vCPUs (AMD EPYC).", "phonopy, phonon density of states from given force constants (8 atoms): 2 s on 4 vCPUs (AMD EPYC).", "phonopy, phonon dispersion from given force constants (8 atoms): 2 s on 4 vCPUs (AMD EPYC).", "Together these used 13 vCPU-hours."]}}